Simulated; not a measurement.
{"formula": "AgGa(SeO4)2", "space_group": "C2/m", "property": "band gap under pressure", "method": {"name": "r²SCAN, from cells of slightly less and more volume with the shape and atoms relaxed, at 0 K", "program": "dft", "known_error": "In our tests of r²SCAN on nine mostly stiff crystals without moments, the gap's dE/d ln V was on average 1.0 eV from the measured one and its dE/dP 7 meV per GPa, though a soft crystal's error per GPa can be many times that."}, "notes": ["The remaining notes are on the crystal's structure and ground state.", "r²SCAN puts Cu's and Ag's filled d levels too high, so such a compound's gap is typically 0.8 to 1.5 eV too narrow, and can close."], "caution": "Some of these results are doubtful; see the notes after them.", "structure": {"cell": {"a": 8.141, "b": 5.401, "c": 7.264, "beta": 87.43}, "sites": [["Ag", "2a", 0, 0, 0], ["Ga", "2c", 0, 0, 0.5], ["Se", "4i", 0.365, 0, 0.2829], ["O", "4i", 0.2361, 0, 0.4649], ["O", "4i", 0.2873, 0, 0.083], ["O", "8j", 0.0144, 0.2518, 0.699]], "relaxed_in": "r²SCAN", "starting_structure": "a calculated one, made by putting other elements into a structure from the Materials Project or the Crystallography Open Database and relaxing it with the learned potential PET-OMat"}, "values": {"gap_slope_with_pressure_meV_per_GPa": 38.8, "gap_slope_with_log_volume_eV": -1.41, "least_direct_gap_slope_with_log_volume_eV": null, "hydrostatic_bulk_modulus_GPa": 36.3}, "ground_state": {"method": "r²SCAN", "program": "dft", "energy_above_hull_meV_per_atom": 0, "band_gap_eV": 1.83, "magnetic_order": "none"}, "notes_on_the_results": {"notes": ["With 2% less and more volume (steps of 0.02 in ln V), and the shape and atoms relaxed, the pressure changes by +0.81 and −0.65 GPa, which is a bulk modulus of 36.3 GPa. Each 1% of volume changes a by 0.37%, b by 0.03% and c by 0.55%, and the angles too.", "The r²SCAN gap changes by +31 meV when squeezed and by −25 meV when stretched, so dE/d ln V is −1.41 eV and dE/dP is 38.8 meV per GPa.", "The least direct gap changes by −80 meV when squeezed and by −13 meV when stretched. Those make no single slope. The squeezed side alone gives a dE/d ln V of 3.99 eV and the stretched side −0.67, and neither counts as a result."]}, "run_times": {"this_property": ["r²SCAN relaxation in a fixed cell, 9 runs (12 atoms, 240 k-points): from 10 s (2 steps) to 21 s (6 steps) on 16 vCPUs (AMD EPYC), summing to 2.3 min.", "r²SCAN single point with band energies, 3 runs (12 atoms): from 13 s (64 k-points, bands at 44 k-points) to 14 s (63 k-points, bands at 54 k-points) on 4 vCPUs (AMD EPYC), summing to 40 s.", "Together these used 39 vCPU-minutes."]}}